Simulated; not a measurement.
{"formula": "Cs3O(NO2)", "space_group": "I4cm", "property": "spin–orbit splittings at the band edges", "method": {"name": "r²SCAN with spin–orbit coupling", "program": "dft", "known_error": "In our tests on 11 semiconductors with no atom heavier than tellurium, r²SCAN's split-off energies were typically 5% under the measured ones (in Carrier and Wei, arXiv:cond-mat/0403409), while its gaps are usually too narrow, and its spin splittings have had only one test against measurement (Sakano et al., arXiv:1205.3005)."}, "notes": ["The bands, and so the gap, were made self-consistent with spin–orbit coupling, with no atom moved.", "Coordinates of k are in the reciprocal axes of the conventional cell."], "caution": "The crystal's structure or ground state is in some doubt; see the notes after the results.", "values": {"r²SCAN_gap_without_the_coupling_eV": 0.12, "r²SCAN_gap_with_the_coupling_eV": 0.12, "valence_top_at": "near k = (0.25, 0, 0)", "conduction_bottom_at": "zone-boundary point k = (0.5, 0.5, 0)", "valence_spin_splitting_meV": 14, "conduction_spin_splitting_meV": 0, "conduction_spin_splitting_coefficient_α_eV_Å": "under 0.05"}, "structure": {"cell": {"a": 7.855, "c": 11.881}, "sites": [["Cs", "4a", 0, 0, 0], ["Cs", "8c", 0.1822, 0.6822, 0.2405], ["N", "4b", 0.5, 0, 0.4717], ["O", "4a", 0, 0, 0.2691], ["O", "8c", 0.096, 0.596, 0.5283]], "relaxed_in": "r²SCAN", "starting_structure": "a calculated one from the Open Quantum Materials Database"}, "ground_state": {"method": "r²SCAN", "program": "dft", "energy_above_hull_meV_per_atom": 11, "magnetic_order": "none"}, "notes_on_the_results": {"notes": ["Without the coupling, neither edge is a threefold level that lies clear of the other bands, so no split-off energy is given.", "Spins at the valence edge: the band's two branches lie 14 meV apart. The edge lies 0.198 Å⁻¹ from Γ, where time reversal makes them meet, and 25 meV higher than the band there. That is more than the splitting, so the edge has been moved by something else, and no linear coefficient describes it.", "Spins at the conduction edge: the band's two branches lie within 1 meV of each other. Near the zone-boundary point k = (0.5, 0.5, 0) they have no splitting that is linear in k, or one with a coefficient under 0.05 eV Å. The fit gives about 0.010, which is too small to be resolved here.", "The remaining notes are on the crystal's structure and ground state.", "In r²SCAN, a gap as narrow as this crystal's is often half the real one, or less."]}, "run_times": {"this_property": ["r²SCAN+SOC single point with band energies (14 atoms, 75 k-points, with a search for the band edges over many further k-points): 52 s on 16 vCPUs (AMD EPYC)."]}}